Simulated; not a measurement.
{"formula": "Rb2LiYbCl6", "space_group": "Fm-3m", "property": "relaxed structure and formation energy", "method": {"name": "r²SCAN+rVV10", "program": "our DFT code", "known_error": "On compounds with a large volume per atom in our tests, it missed measured formation enthalpies by 0.06 eV per atom and volumes by 1.7% on average. Its competing phases and elements may have used any of our builds. Put on one zero, their energies agreed within 0.13 meV per atom in nine of ten, but about one magnetic run in fifty ended in another state."}, "notes": ["A learned potential took the relaxation's first steps, and DFT finished it. No distortion of lower symmetry was looked for, except any that an order of spins or orbitals brings, so the crystal may be unstable against one.", "The values with spin–orbit coupling rest on a further run, with no atom moved and the spins started along c. All the others leave it out. In our tests on six compounds, our DFT code and VASP differed by 0.01 eV per atom on average in the coupling's effect on the formation energy.", "The hull is built from a list of measured and predicted phases of these elements, in the same method. Most of those were relaxed by a learned potential and then loosely by DFT, which in a few left the potential's cell as it was.", "The formation energy is relative to bcc Rb, bcc Li, fcc Yb and Cl₂ molecules.", "Our list of phases has no other structure of this formula, so none was compared.", "r²SCAN binds trivalent Yb too weakly, by about 0.6 eV for each Yb atom beyond its usual error, and divalent YbCl₂ by 0.4, in our tests against measurement. It also puts Yb's filled 4f levels too high, which narrows the gap of a compound of divalent Yb or closes it.", "Its gap is called direct or indirect in the zone of the magnetic cell, which is twice as large as the crystal's primitive cell and folds its bands.", "Beside the open 4f shell of trivalent Ce, Eu or Yb, the gap in r²SCAN+rVV10 usually opens at the 4f levels, and was 4 to 8 times too narrow in our tests on five oxides.", "r²SCAN+rVV10 can choose the wrong magnetic order, or give one to a crystal that really has none."], "caution": "Some of these results are doubtful; see the notes after them.", "values": {"formation_energy_eV_per_atom": -2.375, "energy_above_hull_meV_per_atom": 0, "cohesive_energy_eV_per_atom": 3.71, "band_gap_eV": 0.66, "gap_is_direct": false, "least_direct_gap_eV": 0.69, "density_g_per_cm3": 3.55, "volume_Å3_per_atom": 26.34, "magnetic_order": "antiferromagnetic", "kind_of_order_is_decided_in_this_method": false, "net_moment_μB_per_formula_unit": 0.0, "formation_energy_with_spin_orbit_eV_per_atom": -2.386, "band_gap_with_spin_orbit_eV": 0.62, "dimensions_of_bonding": 3, "is_polar": false, "nearest_neighbours_Å": {"Li–Cl": 2.52, "Yb–Cl": 2.57, "Rb–Cl": 3.6}, "neighbours": {"Rb": "12 Cl at 3.60 Å [RbCl₁₂ cuboctahedron]", "Li": "6 Cl at 2.52 Å [LiCl₆ octahedron]", "Yb": "6 Cl at 2.57 Å [YbCl₆ octahedron]", "Cl": "1 Li at 2.52 Å, 1 Yb at 2.57 Å and 4 Rb at 3.60 Å"}, "lowest_mixture_of_other_formulas": [{"formula": "Rb3YbCl6", "space_group": "C2/c", "share_of_atoms": 0.6, "formation_energy_eV_per_atom": -2.414, "structure_is_by_analogy": true}, {"formula": "LiCl", "space_group": "Fm-3m", "share_of_atoms": 0.2, "formation_energy_eV_per_atom": -2.126, "structure_is_from": "the Materials Project"}, {"formula": "RbYb2Cl7", "space_group": "Pnma", "share_of_atoms": 0.2, "formation_energy_eV_per_atom": -2.434, "structure_is_by_analogy": true}], "energy_above_that_mixture_meV_per_atom": -15}, "structure": {"cell": {"a": 10.176}, "sites": [["Rb", "8c", 0.25, 0.25, 0.25], ["Li", "4a", 0, 0, 0], ["Yb", "4b", 0.5, 0.5, 0.5], ["Cl", "24e", 0.2474, 0, 0]], "relaxed_in": "r²SCAN+rVV10", "before_relaxation": {"source": "a calculated one from the Alexandria database", "space_group": "Fm-3m", "cell": {"a": 10.419}, "sites": [["Rb", "8c", 0.25, 0.25, 0.25], ["Li", "4a", 0, 0, 0], ["Yb", "4b", 0.5, 0.5, 0.5], ["Cl", "24e", 0.2467, 0, 0]]}}, "notes_on_the_results": {"notes": ["Through its 6 Cl, Li shares corners with 6 Yb. Through its 6 Cl, Yb shares corners with 6 Li. That count leaves out Rb.", "The relaxed crystal is itself among the listed phases, one built by analogy with a form of Rb₂LiTmCl₆.", "The magnetic order is undecided, since the lowest states are too close to rank with confidence.", "A distortion to a lower symmetry strains the crystal by up to 0.6%, which is averaged out in the structure that is given."]}, "run_times": {"relaxation_and_ground_state": ["The learned potential PET-MAD, first guess at the structure, which DFT may not use (10 atoms): 9 s on 4 vCPUs (Intel Xeon).", "Our DFT code, r²SCAN+rVV10 single point, 9 runs (10 atoms): from 15 s (5×5×5 k-mesh, light settings) to 70 s (7×7×7 k-mesh, spin-polarised) on 4 vCPUs (Intel Xeon), summing to 5.1 min.", "Our DFT code, r²SCAN+rVV10 single point, 4 runs (20 atoms, spin-polarised): from 13 s (64 k-points, light settings) to 73 s (72 k-points) on 16 vCPUs (Intel Xeon), summing to 2.3 min.", "Our DFT code, r²SCAN+rVV10 relaxation, 2 runs (spin-polarised): 33 s (20 atoms, 36 k-points, 4 steps) and 58 s (10 atoms, 5×5×5 k-mesh, 6 steps) on 16 vCPUs.", "Our DFT code, r²SCAN+rVV10 single point, 2 runs (10 atoms, 4×4×4 k-mesh, spin-polarised, light settings): 13 to 15 s each on 4 vCPUs (Intel Xeon).", "Our DFT code, r²SCAN+rVV10 single point, 4 runs (spin-polarised): from 12 s (10 atoms, 175 k-points) to 19 s (20 atoms, 72 k-points) on 16 vCPUs (Intel Xeon), summing to 60 s.", "Our DFT code, r²SCAN+rVV10 relaxation (10 atoms, 4×4×4 k-mesh, spin-polarised, 5 steps): 15 s on 16 vCPUs (Intel Xeon).", "Our DFT code, r²SCAN+rVV10 single point with band energies, 3 runs (20 atoms, spin-polarised): from 38 s (72 k-points, bands at 48 k-points) to 99 s (24 k-points, bands at 13 k-points) on 16 vCPUs (Intel Xeon), summing to 3.5 min.", "Our DFT code, r²SCAN+rVV10+SOC single point with band energies (20 atoms, 24 k-points, bands at 13 k-points): 50 s on 16 vCPUs (Intel Xeon).", "Together these used 2.9 vCPU-hours."]}}